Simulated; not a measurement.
{"formula": "TlClO3", "space_group": "R3m", "property": "relaxed structure and formation energy", "method": {"name": "r²SCAN", "program": "our DFT code", "known_error": "On oxides and halides in our tests, it missed measured formation enthalpies by 0.07 eV per atom and volumes by 1% on average. Its competing phases and elements may have used any of our builds. Put on one zero, their energies agreed within 0.13 meV per atom in nine of ten, but about one magnetic run in fifty ended in another state."}, "notes": ["A learned potential took the relaxation's first steps, and DFT finished it. No distortion of lower symmetry was looked for, except any that an order of spins or orbitals brings, so the crystal may be unstable against one.", "The values with spin–orbit coupling rest on a further run, with no atom moved. All the others leave it out. In our tests on six compounds, our DFT code and VASP differed by 0.01 eV per atom on average in the coupling's effect on the formation energy.", "The hull is built from a list of measured and predicted phases of these elements, in the same method. Most of those were relaxed by a learned potential and then loosely by DFT, which in a few left the potential's cell as it was.", "Without spin–orbit coupling, which lowers free atoms of Tl, Pb, Bi and Po, the cohesive energy is too high.", "The formation energy is relative to hcp Tl, Cl₂ molecules and O₂ molecules.", "Our list of phases has no other structure of this formula, so none was compared.", "The gap in r²SCAN is typically 20 to 30% too narrow, by our tests.", "With spin–orbit coupling a gap in r²SCAN is usually too narrow, so it needn't be nearer the real one than the gap without."], "structure": {"cell": {"a": 6.049, "c": 8.096}, "sites": [["Tl", "3a", 0, 0, 0], ["Cl", "3a", 0, 0, 0.4765], ["O", "9b", 0.1321, 0.8679, 0.4059]], "relaxed_in": "r²SCAN", "before_relaxation": {"source": "a calculated one from the Materials Project", "space_group": "R3m", "cell": {"a": 6.116, "c": 8.726}, "sites": [["Tl", "3a", 0, 0, 0], ["Cl", "3a", 0, 0, 0.4882], ["O", "9b", 0.1323, 0.8677, 0.4228]]}}, "values": {"formation_energy_eV_per_atom": -0.34, "energy_above_hull_meV_per_atom": 174, "cohesive_energy_eV_per_atom": 2.72, "band_gap_eV": 4.86, "gap_is_direct": false, "least_direct_gap_eV": 4.92, "density_g_per_cm3": 5.59, "volume_Å3_per_atom": 17.11, "magnetic_order": "none", "formation_energy_with_spin_orbit_eV_per_atom": -0.3, "band_gap_with_spin_orbit_eV": 4.59, "least_direct_gap_with_spin_orbit_eV": 4.64, "dimensions_of_bonding": 3, "is_polar": true, "nearest_neighbours_Å": {"Cl–O": 1.5, "Tl–O": 2.98}, "neighbours": {"Tl": "12 O (3 at 2.98, 6 at 3.10 and 3 at 3.57 Å)", "Cl": "3 O at 1.50 Å", "O": "1 Cl at 1.50 Å and 4 Tl (1 at 2.98, 2 at 3.10 and 1 at 3.57 Å)"}, "shortest_distances_of_other_pairs_Å": {"Tl–Cl": 3.68}, "lowest_mixture_of_other_formulas": [{"formula": "O2", "space_group": "C2/m", "share_of_atoms": 0.5, "formation_energy_eV_per_atom": -0.028, "structure_is_from": "the Materials Project"}, {"formula": "Tl2Cl3", "space_group": "Pnma", "share_of_atoms": 0.333, "formation_energy_eV_per_atom": -1.108, "structure_is_from": "the Materials Project"}, {"formula": "Tl2O3", "space_group": "Ia-3", "share_of_atoms": 0.167, "formation_energy_eV_per_atom": -0.783, "structure_is_from": "the Materials Project"}], "energy_above_that_mixture_meV_per_atom": 174}, "measured": ["Measured: density 5.5 g/cm³ (trigonal).", "Measured on TlClO3 (phase not stated): formation enthalpy -134 kJ/mol, or -0.278 eV/atom (298 K).", "Measured on TlClO3 (phase not stated): formation enthalpy -134 kJ/mol (298 K)."], "notes_on_the_results": {"notes": ["Through its 12 O, Tl shares faces with 6 Tl and 1 Cl, edges with 3 Cl, and corners with 12 Tl and 3 Cl. Through its 3 O, Cl shares a face with 1 Tl, edges with 3 Tl, and corners with 3 Tl.", "No moments survive from a start with parallel spins.", "The band gap is indirect, from a point near k = (0, 0, 0.99) to the zone-boundary point k = (0.5, 0, 0.5). The least direct gap lies at the zone-boundary point k = (0.5, 0, 0.5). Here k is in the reciprocal axes of the conventional cell."]}, "run_times": {"relaxation_and_ground_state": ["Our DFT code, r²SCAN single point, 2 runs (5 atoms): 5 s (80 k-points) and 7 s (108 k-points, spin-polarised) on 4 vCPUs (AMD EPYC).", "Our DFT code, r²SCAN relaxation, 2 runs (5 atoms): 10 s (108 k-points, 7 steps) and 10 s (500 k-points, 2 steps) on 4 vCPUs (AMD EPYC).", "Our DFT code, r²SCAN single point with band energies, 3 runs (5 atoms, 108 k-points): from 5 s (bands at 11 k-points) to 11 s (bands at 102 k-points) on 4 vCPUs (AMD EPYC), summing to 23 s.", "Our DFT code, r²SCAN+SOC single point with band energies (5 atoms, 80 k-points, bands at 10 k-points): 9 s on 4 vCPUs (AMD EPYC).", "Our DFT code, r²SCAN+SOC single point with band energies (5 atoms, 80 k-points, with a search for the band edges over many further k-points): 9 s on 16 vCPUs (AMD EPYC).", "Together these used 6.7 vCPU-minutes."]}}